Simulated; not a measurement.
{"formula": "BaMoO3(SeO3)", "space_group": "P2_1/c", "property": "point defect", "of": {"defect": "K on Ba's site"}, "method": {"name": "r²SCAN supercell at one k-point, searched from several starting structures in PBEsol, corrected for its size, and set against HSE06's band edges", "program": "VASP 6.6.1, with our DFT code for the band edges and the permittivity, and pydefect 0.10.1 for the correction", "known_error": "Twenty-four acceptors' levels were 0.26 eV from measured ones on average, and mostly too deep, and localised holes were up to 0.8 eV too deep; formation energies were 0.5 eV off for Schottky and Frenkel pairs, nearly all in halides, and a like calculation of neutral oxygen vacancies was 0.8 eV off."}, "notes": ["Charges from +1 to −1 were calculated, in a supercell of 72 atoms whose images lie 10.0 Å apart. There, at one mean-value k-point, away from Γ, VASP relaxed ten defect structures with PBEsol, and then, with r²SCAN, the best at each charge that the defect held. A relaxation stops, often at its first step in the second functional, once it is predicted to gain under 4 meV more in the first or 8 meV in the second, and that gain is counted. One that runs out of steps may have up to 50 meV left. The size correction (after Kumagai and Oba) uses a static permittivity of 10.4 to 14.5 by axis.", "This K has no valence electron left to give once the defect's charge is −1, so at +1 the further holes are on the host's atoms. Only the nearest neighbours are listed, so longer bonds may be left out. In such a compound of Mo, HSE06's gap may be too wide as well as too narrow, and the levels' depths err with it. The edges' error also passes into the formation energies of charged states, and of those with a shallow or localised carrier.", "The remaining notes are on the crystal's structure and ground state.", "In a wide-gap oxide of Ti, V, Nb, Ta, Mo or W, the gap in r²SCAN is typically 0 to 15% below the measured edge of absorption, by our tests."], "caution": "Some of these results are doubtful; see the notes after them.", "values": {"host_band_gap_eV": 4.42, "stable_charges": [1, 0, -1], "transition_levels": [{"charges": "+1/0", "above_valence_band_eV": null, "below_conduction_band_eV": null}, {"charges": "0/-1", "above_valence_band_eV": 1.08, "below_conduction_band_eV": 3.34, "kind": "hole localised at the defect"}], "formation_energy_with_fermi_level_at_valence_band_top_eV": {"+1": 1.22, "0": 1.52, "-1": 2.6}, "formation_energy_with_fermi_level_in_mid_gap_eV": 0.38, "growth_for_these_energies": {"favours_the_defect": "most", "chemical_potentials_from_elements_at_0_K_eV": {"K": -3.56, "Ba": -7.06}, "in_equilibrium_with": ["O₂ gas at 1000 K and 1 bar", "solid K₂Mo₂O₅(SeO₃)₂ from the Materials Project"]}, "unpaired_electrons": {"+1": 0, "0": 1, "-1": 0}, "capture_of_a_carrier": {"charge_before": 0, "captures": "electron", "zero_phonon_line_eV": 3.34, "relaxation_energy_eV": 1.24, "mean_phonon_energy_meV": 62, "huang_rhys_factor": 20.1, "classical_barrier_to_nonradiative_capture_eV": 0.89, "emission_peak_if_radiative_eV": 2.1, "emission_width_at_300_K_eV": 0.72}}, "structure": {"cell": {"a": 6.274, "b": 10.217, "c": 8.399, "beta": 95.21}, "sites": [["Ba", "4e", 0.2335, 0.1906, 0.0124], ["Mo", "4e", 0.2731, 0.5793, 0.2319], ["Se", "4e", 0.2084, 0.6025, 0.8243], ["O", "4e", 0.0611, 0.0173, 0.2254], ["O", "4e", 0.0834, 0.7388, 0.7409], ["O", "4e", 0.1058, 0.6137, 0.0043], ["O", "4e", 0.3114, 0.088, 0.6982], ["O", "4e", 0.3163, 0.5894, 0.4414], ["O", "4e", 0.4927, 0.153, 0.3258]], "relaxed_in": "r²SCAN", "starting_structure": "a calculated one from the Materials Project"}, "ground_state": {"method": "r²SCAN", "program": "our DFT code", "energy_above_hull_meV_per_atom": 0, "magnetic_order": "none"}, "notes_on_the_results": {"notes": ["Aligned by the mean electrostatic potential, HSE06's valence-band top lies 0.63 eV below r²SCAN's, and its conduction-band bottom 0.38 eV above r²SCAN's, whose gap is 3.41 eV with the supercell's settings. Unless it is said below, a deep level stays put while those edges move, so its depth changes by that edge's shift.", "The level (+1/0) isn't settled, since if the localised hole comes out too deep, it comes out too near the valence band. The crossing (+1/−1) doesn't depend on that, and lies 0.69 eV above the valence-band top. At the level (0/−1) the hole is localised on a pair of O that were 2.67 Å apart. Its energy is taken from the orbital that it empties, in the distorted cell with that orbital filled, since r²SCAN would spread it out, and moves with the valence-band top from r²SCAN to HSE06.", "At a charge of −1, it has 11 O at 2.81 to 3.39 Å, where Ba had 11 O at 2.77 to 3.35 Å. At a charge of +1, it has 11 O at 2.78 to 3.35 Å, where Ba had 11 O at 2.77 to 3.35 Å, and one O atom has moved 1.1 Å off its site, and two O have formed a bond of 1.49 Å. At a charge of 0 the defect has the localised hole. It is shared by two O, which close from 2.67 to 2.21 Å and hold 46% and 29% of its orbital.", "At a charge of 0 the defect can capture an electron from the conduction-band bottom, which frees 3.34 eV. The atoms then move, by 4.2 amu^½ Å in mass-weighted distance, and give 1.24 eV to phonons, so the emission peaks at 2.10 eV. Of that relaxation, 0.34 eV is the correction for the cell's size, mostly for the ions' polarisation beyond it. The motion and its forces are only those within the cell. By the forces that set off that motion, the phonons' mean energy is 62 meV, and so the Huang–Rhys factor is 20. That makes the band 0.65 eV wide at half its height in the cold, and 0.72 eV at 300 K. The two states' parabolas cross 0.89 eV up, which is the classical barrier to capture without light. Any error in HSE06's gap passes into these energies. Stiff modes rule the phonons' mean energy, so the Huang–Rhys factor is a lower bound. The electron is taken from its band's edge, though by this method it first traps itself in this crystal, by 0.66 eV, which would lower the zero-phonon line by as much. In our tests in GaN, this method's emission peaks were 0.15 to 0.9 eV too low.", "By this method a hole also traps itself in the perfect crystal, by 0.75 eV, so no more than the rest of its depth binds it to the defect.", "These numbers aren't settled, and are only for information. Counted from the valence-band top, the runs put the level (+1/0) at 0.29 eV.", "O₂ is taken as no richer than at 1000 K and 1 bar, and all else is at 0 K. With the Fermi level less than 1.83 eV below the conduction-band bottom its energy is below zero, so it would form until it had pushed the Fermi level back."]}, "run_times": {"this_property": ["Our DFT code, r²SCAN single point (36 atoms, 24 k-points): 34 s on 4 vCPUs (AMD EPYC).", "Our DFT code, HSE06 single point with band energies (36 atoms, 12 k-points, bands at 2 k-points): 4.0 min on 16 vCPUs (AMD EPYC).", "Our DFT code, r²SCAN single point with band energies (36 atoms, 45 k-points, bands at 4 k-points): 14 s on 16 vCPUs (AMD EPYC).", "Our DFT code, r²SCAN DFPT Γ-point phonons, permittivity and Born charges with their ground state (36 atoms, 24 k-points, further k-points of its own for the field's response): 2.3 min on 16 vCPUs (AMD EPYC).", "pydefect, finite-size charge corrections, 18 runs: 2 to 4 s each on 4 vCPUs (AMD EPYC), summing to 49 s.", "Its runs, timed or not, include those on the perfect crystal, and any on an element, but not those behind its hull of competing phases."]}}